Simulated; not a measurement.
{"formula": "WOCl4", "space_group": "I4", "property": "the optical frequencies, with the atoms that move in each", "method": {"name": "lattice dynamics at Γ, starting from the crystal as relaxed in PBEsol", "program": "our DFT code", "run_in": "PBEsol", "as_run": ["Our DFT code calculated the vibrations at Γ by perturbation theory in PBEsol, for the relaxed crystal."], "in_general": "The harmonic frequencies at the zone centre of the primitive cell are calculated in the ground state's own method and magnetic order, for a metal or an insulator. They leave out the longitudinal shift, anharmonicity and the rest of the zone, so they can't show that a crystal is stable. Against 15 or more crystals' measurements, r²SCAN's and HSE06's highest frequency was typically 2 or 3% off, more if soft. Our DFT code gives the force constants, or VASP the forces on displaced atoms, from which our own scripts take them. The scripts impose the crystal's symmetry and the acoustic sum rule, and find the modes."}, "notes": ["Our DFT code calculated the vibrations at Γ by perturbation theory in PBEsol, for the relaxed crystal."], "structure": {"cell": {"a": 8.822, "c": 3.883}, "sites": [["W", "2a", 0, 0, 0], ["O", "2a", 0, 0, 0.4498], ["Cl", "8c", 0.0665, 0.7512, 0.9302]], "relaxed_in": "PBEsol", "starting_structure": "a measured one from the Crystallography Open Database"}, "values": {"lowest_optical_vibration_at_Γ_in_cm⁻¹": 48, "highest_vibration_at_Γ_without_the_longitudinal_shift_in_cm⁻¹": 780}, "notes_on_the_results": {"notes": ["Optical vibrations at Γ in cm⁻¹, each with the element that has the largest share of its kinetic energy: 48 (100% Cl), 97 (100% Cl), 121 (×2, 93% Cl), 132 (×2, 86% Cl), 156 (59% Cl), 203 (100% Cl), 326 (100% Cl), 338 (×2, 68% O), 361 (×2, 69% Cl), 389 (99% Cl), 780 (94% O). In a polar crystal these are the transverse frequencies.", "Each element's frequency in cm⁻¹, if one of its atoms moved in every primitive cell, all in step, with the other atoms held, as a root mean square over sites and directions: W 201, O 513 and Cl 221. That leaves out the forces between an atom and its own copies, the nearest 3.9 Å away, so an atom that moved alone could be far faster. The root mean square of all the frequencies at Γ, with the three acoustic ones as zero, is 288 cm⁻¹."]}, "run_times": {"this_calculation": ["Our DFT code, PBEsol DFPT Γ-point phonons with their ground state (6 atoms, 160 k-points): 13 s on 16 vCPUs (AMD EPYC)."]}}